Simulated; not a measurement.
{"title": "Selective deposition: a molecule's loss from a full layer of MeSO₃H [methanesulfonic acid] on bare TiN(100), by heat", "notation": "A star marks what is bound to the surface. Where an atom or a bond is called the face's, it may be the layer's.", "scope": "Only a few sorts of loss were searched, and “the by-product” is whatever leaves the layer. The molecule's going back as it came isn't among them. What a scission leaves on the metal wasn't followed further. No other isomer of what leaves was searched.", "series": [{"series": "Selective deposition: a molecule's loss from a layer of MeSO₃H [methanesulfonic acid] on each surface, by heat", "what_changes": "the surface"}, {"series": "Selective deposition: a molecule's loss from a layer of each inhibitor on bare TiN(100), by heat", "what_changes": "the inhibitor"}], "method": {"slab": "The slab was cut from the bulk crystal, with 4 atomic layers. The lowest 2 are held at the bulk's places. Its pattern was then repeated in a wider cell. It carries a layer of CH₃SO₃ from MeSO₃H, held by O–Ti bonds (MeSO₃H → CH₃SO₃* + ½ H₂), with 10 in the cell, or 5.6 per nm². Learned potentials proposed that packing, and it's full by our own criterion. For each sort of loss up to three molecules were tried, from the half that the potential finds better held (or the nearest pairs, for a disulfide), and the easiest is given. A weaker one may go sooner, and the last ones later. For this record DFT relaxed all but the 80 held atoms of the slab's 240 (Ti₈₀C₁₀H₃₀N₈₀S₁₀O₃₀), in a periodic cell of 13.36 by 13.36 Å at 90° (1.78 nm²) that is 27.5 Å high.", "dft": "Plane-wave PAW DFT, with a cutoff of 540 eV (around which the plane waves fade out), a 2×2 mesh of k-points shifted from Γ by 0.5 and 0.5 of a step, Gaussian smearing of 0.2 eV and a dipole correction. Structures were converged on r²SCAN+rVV10's own forces, to 0.03 eV/Å unless a doubt says otherwise, by our optimiser, in which a learned potential only chooses the next point. Each energy is then a single point with a search for lower electronic states, magnetic ones included. The values in optB88-vdW, rev-vdW-DF2 and RPBE are such single points on r²SCAN+rVV10's structures, and not those methods' own minima or saddles. RPBE has no dispersion term, so can put a state that dispersion binds, as it does a large adsorbed molecule, far too high.", "search_for_reactions": "The sorts of reaction were chosen by rule, from the molecule's groups and the face's sites. Each was searched with the potential PET-MAD (PET-MAD-S 1.6, learned from r²SCAN without spin), with D3(BJ) added, from many conformers at a few sites of each kind, by climbing from half-made bonds and by driving them. DFT followed the likeliest paths of the likeliest sorts, going by their tops and by how firmly their products are held. A product is its own path's, and a lower one may lie at another site. A saddle has a negative curvature in DFT, and was followed down on both sides. No barrier was searched for between the layer and a path's own start. A lower path, or another reaction altogether, may exist.", "warnings": "The optimiser's points go through the program's interface for dynamics, which can warn of a trajectory's energy whenever the search jumps to an unrelated structure. A real change of electronic state at a given structure shows against its single point, and is then listed as a doubt.", "states": "All of these are r²SCAN+rVV10's, unless a key names another method. An atom's number is its place in the cell, and a bonded neighbour is any atom within about 1.3 times the sum of the covalent radii, which at a saddle can be a mere contact. Energies count from the surface before the step, with any arriving gas far away. An imaginary wavenumber is from DFT's curvature along a direction that the optimiser's model gave, so its size is a lower limit. Atoms' moments are Hirshfeld's. The dipole is the whole cell's, and is positive where its positive end is on top. Lists of vibrations hold the other atoms still, and so can give a smaller imaginary one. Positions are those of the molecule and the atoms that hold it, with the vacuum along +z."}, "known_errors": ["This method's transition states missed our check against measurements: r²SCAN+rVV10 put 18 of 19, mostly of small molecules on silicon and metals, lower against the gas than experiments do, and was off by 0.38 eV on average (76% of their mean size, or 3.7 decades in a rate at 250 °C), and rev-vdW-DF2 by 0.30 eV (59%). A second check judged r²SCAN+rVV10's mean errors by pass marks that we fixed beforehand. Its measurements are mostly of small molecules, and its desorptions mostly of weakly bound ones, near 200 K. The 55 free-energy barriers to desorption from metals were 22% off, mostly too high, which passes, but is no better than guessing one value for all (rev-vdW-DF2 was 30% off, mostly too low, and misses). Without Au and Ag r²SCAN+rVV10's error is 32%, which would miss. The 31 on bare oxides and graphite were 18% off, which passes (rev-vdW-DF2 was 29% off, and misses). The 20 prefactors of desorption were 1.5 decades off, mostly too high, which only just passes, but is no better than guessing one value for all. The 16 free-energy barriers to a first reaction on metals were 26% off, mostly too low, which misses (rev-vdW-DF2 was 26% off, mostly too low, and misses). The 14 free-energy barriers to a layer's decomposition on metals were 51% off, mostly too high, which misses, and is no better than guessing one value for all (rev-vdW-DF2 was 50% off, and misses). The worst was four times too high, in a perfect layer that left its fragments no free site, and 3 more layers gave no value. The 10 chances that a precursor reacts at a collision were 4.2 decades off, too high in 8, which misses, and is no better than guessing one value for all (rev-vdW-DF2 was 4.0 decades off, too high in 8, and misses). About half of those references are our estimates from the dose that saturates a face, whereas the calculation is for its best site. The 12 chances that H₂ or CH₄ reacts at a collision with a metal were 1.6 decades off, too high in 12, which passes (rev-vdW-DF2 was 1.0 decades off, too high in 10, and passes). The 43 full layers' densities were 27% off, which misses. On metals the outcome was right for 42 of 43 molecules that react on heating, and 18 of 27 that leave whole, which misses. Another 5 of its slowest cases hadn't ended. No rate was checked for a precursor of Mo, Ru or Hf, on a native oxide, or for any precursor on a layer.", "Outside the rates, energies are electronic ones, extrapolated to no smearing, with no zero-point, thermal or entropy terms and no spin–orbit coupling. They hold for this slab and coverage, and the slab's size wasn't varied for this case.", "The layer is one small, perfect patch, and its neighbours' rearranging adds noise to every energy. A molecule beside a gap, a step or an earlier loss may go much sooner. One that has made further bonds to the face or to its neighbours, which this layer leaves out, may go much later.", "These are calculated steps on ideal slabs, and no forecast of whether or where a film grows, even where the methods agree. A rule that we built on such steps called 22 of 50 published cases of selective deposition rightly (44%), where always saying “no selectivity” gets 25."], "doubts": ["An acid's layer on a metal may also decompose by C–H scission, which wasn't searched, and so may go far sooner than this.", "Some of these results are doubtful; see the notes after them."], "reactions": [{"sort": "S–O scission", "equation": "CH₃O₃S* → CH₃O₂S* + O*", "reacting_bonds": {"where_the_path's_search_began": "with the S brought to a Ti atom bonded to five N and one O, for the first molecule that was tried", "bonds_to_break": ["S194–O197"], "pairs_that_the_search_drew_together": ["S194–Ti124"]}, "outcome": "One saddle was found on the path.", "values": [{"quantity": "energy of the highest saddle, from the surface before it", "eV": {"r²SCAN+rVV10": 2.05, "optB88-vdW": 1.69, "rev-vdW-DF2": 1.81, "RPBE": 1.75}, "agreement": "The slab's 3 methods with dispersion agree on the sign, and span 0.36 eV, or 18% of r²SCAN+rVV10's value. RPBE, without dispersion, has the same sign as r²SCAN+rVV10."}, {"quantity": "reaction energy with all the products on the surface, from the surface before it", "eV": {"r²SCAN+rVV10": 1.74, "optB88-vdW": 1.37, "rev-vdW-DF2": 1.55, "RPBE": 1.48}, "agreement": "The slab's 3 methods with dispersion agree on the sign, and span 0.37 eV, or 21% of r²SCAN+rVV10's value. RPBE, without dispersion, has the same sign as r²SCAN+rVV10."}], "states": [{"state": "the path's start", "is": "a minimum", "energy_eV": 0.0, "lengths_Å": {"S194–O197": 1.49, "S194–Ti124": 3.24}}, {"state": "the saddle", "is": "a saddle", "energy_eV": 2.05, "lengths_Å": {"S194–O197": 2.25, "S194–Ti124": 3.38}, "imaginary_wavenumber_per_cm": 237, "bonded_neighbours_Å": {"Ti124": "O197 1.68, N159 2.13, N156 2.14, N160 2.17, N157 2.18, N104 2.38", "S194": "O195 1.47, O196 1.54, C193 1.78", "O197": "Ti124 1.68"}, "bader_charges_e": {"Ti124": 2.01, "S194": 2.27, "O197": -0.89}, "moments_muB": {"cell": 0.49, "Ti124": 0.04, "S194": 0.24, "O197": 0.13}, "work_function_eV": 4.09, "dipole_e_Å": -1.6}, {"state": "the path's end", "is": "a minimum", "energy_eV": 1.74, "lengths_Å": {"S194–O197": 2.51, "S194–Ti124": 3.53}, "bonded_neighbours_Å": {"Ti124": "O197 1.63, N159 2.14, N156 2.15, N160 2.18, N157 2.21, N104 2.43", "S194": "O195 1.47, O196 1.68, C193 1.79", "O197": "Ti124 1.63"}, "bader_charges_e": {"Ti124": 2.0, "S194": 1.88, "O197": -0.91}, "work_function_eV": 4.26, "dipole_e_Å": -1.77}], "vibrations_at_its_top": {"method": "r²SCAN+rVV10, harmonic, with imaginary wavenumbers written as negative", "moving_atoms": "O2STi", "zero_point_energy_less_the_reactants_eV": -0.09, "wavenumbers_per_cm": [1145, 705, 596, 460, 345, 277, 258, 249, 237, 211, 173, -206]}, "positions_Å": {"the saddle": "N104 1.34 10.69 10.22; Ti124 1.31 10.66 12.60; N156 -0.68 11.34 12.25; N157 1.99 12.71 12.31; N159 0.65 8.66 12.25; N160 3.35 10.01 12.30; C193 3.24 10.33 16.39; S194 2.69 11.77 15.49; O195 2.50 12.80 16.51; O196 3.80 12.03 14.46; O197 1.24 10.56 14.27", "the path's end": "N104 1.34 10.69 10.21; Ti124 1.30 10.65 12.64; N156 -0.69 11.34 12.24; N157 2.00 12.71 12.32; N159 0.64 8.65 12.23; N160 3.36 10.01 12.31; C193 3.14 10.40 16.32; S194 2.61 11.97 15.65; O195 2.82 12.88 16.79; O196 3.81 12.08 14.48; O197 1.15 10.46 14.26"}}, {"sort": "S–C scission, with which other bonds in the layer change too", "equation": "2 CH₃SO₃* → C₂H₆SO₃* + SO₃*", "reacting_bonds": {"where_the_path's_search_began": "with the C brought to a Ti atom bonded to five N and one O, for the first molecule that was tried", "bonds_to_break": ["S194–C193"], "pairs_that_the_search_drew_together": ["C193–Ti130"]}, "outcome": "One saddle was found on the path.", "doubts": ["Some of these results are doubtful; see the notes after them."], "values": [{"quantity": "energy of the highest saddle, from the surface before it", "eV": {"r²SCAN+rVV10": 3.0, "optB88-vdW": 2.61, "rev-vdW-DF2": 2.67, "RPBE": 2.8}, "agreement": "The slab's 3 methods with dispersion agree on the sign, and span 0.39 eV, or 13% of r²SCAN+rVV10's value. RPBE, without dispersion, has the same sign as r²SCAN+rVV10."}, {"quantity": "reaction energy with all the products on the surface, from the surface before it", "eV": {"r²SCAN+rVV10": 2.35, "optB88-vdW": 1.95, "rev-vdW-DF2": 2.0, "RPBE": 1.99}, "agreement": "The slab's 3 methods with dispersion agree on the sign, and span 0.40 eV, or 17% of r²SCAN+rVV10's value. RPBE, without dispersion, has the same sign as r²SCAN+rVV10."}], "states": [{"state": "the saddle", "is": "a saddle", "energy_eV": 3.0, "lengths_Å": {"S194–C193": 2.67, "C193–Ti130": 4.15}, "imaginary_wavenumber_per_cm": 482, "bonded_neighbours_Å": {"Ti130": "O237 2.05, N110 2.09, N153 2.11, N160 2.11, N154 2.12, N148 2.12", "C193": "H200 1.06, H199 1.08, H198 1.08", "S194": "O195 1.46, O196 1.57, O197 1.57"}, "bader_charges_e": {"Ti130": 1.99, "C193": 0.16, "S194": 2.73}, "work_function_eV": 3.95, "dipole_e_Å": -1.45}, {"state": "the path's end", "is": "a minimum", "energy_eV": 2.35, "lengths_Å": {"S194–C193": 3.45, "C193–Ti130": 4.54}, "bonded_neighbours_Å": {"Ti130": "O237 2.06, N110 2.10, N153 2.10, N160 2.11, N154 2.12, N148 2.13", "C193": "H200 1.08, H198 1.08, H199 1.08, O187 1.47", "S194": "O195 1.46, O196 1.60, O197 1.60"}, "bader_charges_e": {"Ti130": 1.99, "C193": 0.42, "S194": 2.6}, "work_function_eV": 3.94, "dipole_e_Å": -1.44, "other_bonds_since_the_reactants": "O187–C193 formed"}], "notes_on_the_results": {"doubts": ["By the path's end, O187–C193 formed too. The energies include that."]}}], "rates": {"about": "Rates are by transition-state theory, from each named method's energies on r²SCAN+rVV10's structures, with a value for each temperature. The spread is the range of the methods' logarithms. rev-vdW-DF2 and optB88-vdW are close kin, so their agreement shows little. Gases are ideal, with their translation, rigid rotation, symmetry number and spin. Calculated vibrations are r²SCAN+rVV10's harmonic ones, of the whole molecule and of the surface's light atoms that it engages. A small imaginary one counts as real, and any under 50 cm⁻¹ is raised to that. Estimated vibrations come from a rule of ours, which turns a gas's rigid motions into soft vibrations and is fitted to calculated ones, so their prefactors are only typical ones. On 919 calculated states, most of them outside that fit, it misses the free energy's thermal part by 12% on average (about 13-fold in a rate at 280 °C), and by far more with bulky ligands, so it's shifted to match a like calculated state where there is one. “At once” marks a constant over kT/h, about 10¹³ s⁻¹, where this theory fails and no spread is given. A reaction's rate is how fast an unreacted site is converted for good, if that were its only reaction. A product can fall back until its by-product leaves, or until a further step uses it up, which is assumed to take a second. Only the time that a site spends unreacted is counted, so a rate can exceed that step's. Tunnelling, other conformers and a weakly bound molecule's free gliding are left out, so the spread isn't the whole error. These are single steps on an ideal face, and not rates of growth.", "celsius": [150, 250, 350, 450], "reactions": [{"equation": "CH₃O₃S* → CH₃O₂S* + O*", "note": "By r²SCAN+rVV10 at 150 °C its product mostly falls back, so its rate rests on the assumed further step, and would be higher if that is quicker, as when its parts move apart on the metal or one of them desorbs.", "vibrations": "calculated and estimated", "over_its_transition_state": {"log10_prefactor_per_second_at_250_C": 13.8, "arrhenius_activation_energy_eV_at_250_C": {"r²SCAN+rVV10": 2.01, "rev-vdW-DF2": 1.77, "optB88-vdW": 1.65}, "log10_rate_constant_per_second": {"r²SCAN+rVV10": [-10.2, -5.6, -2.5, -0.2], "rev-vdW-DF2": [-7.3, -3.3, -0.5, 1.5], "optB88-vdW": [-5.9, -2.1, 0.4, 2.3], "spread": [4.3, 3.5, 2.9, 2.5]}}, "log10_reverse_rate_constant_per_second": {"r²SCAN+rVV10": [9.2, 10.0, 10.5, 11.0], "rev-vdW-DF2": [9.8, 10.5, 11.0, 11.3], "optB88-vdW": [9.1, 9.9, 10.5, 10.9], "spread": [0.7, 0.6, 0.5, 0.4]}, "log10_rate_of_first_reaching_its_product_per_site_per_second": {"r²SCAN+rVV10": [-10.2, -5.6, -2.5, -0.2], "rev-vdW-DF2": [-7.3, -3.3, -0.5, 1.5], "optB88-vdW": [-5.9, -2.1, 0.4, 2.3], "spread": [4.3, 3.5, 2.9, 2.5]}, "log10_rate_per_site_per_second_if_it_were_the_only_reaction": {"r²SCAN+rVV10": [-19.4, -15.6, -13.1, -11.2], "rev-vdW-DF2": [-17.1, -13.8, -11.5, -9.9], "optB88-vdW": [-15.0, -12.1, -10.1, -8.7], "spread": [4.4, 3.5, 3.0, 2.5]}}, {"equation": "2 CH₃SO₃* → C₂H₆SO₃* + SO₃*", "note": "By r²SCAN+rVV10 at 150 °C its product mostly falls back, so its rate rests on the assumed further step, and would be higher if that is quicker, as when its parts move apart on the metal or one of them desorbs.", "vibrations": "estimated", "over_its_transition_state": {"log10_prefactor_per_second_at_250_C": 13.8, "log10_rate_constant_per_second": {"r²SCAN+rVV10": [-21.4, -14.7, -10.1, -6.8], "rev-vdW-DF2": [-17.6, -11.6, -7.5, -4.6], "optB88-vdW": [-16.8, -11.0, -7.0, -4.1], "spread": [4.6, 3.7, 3.1, 2.7]}}, "log10_rate_per_site_per_second_if_it_were_the_only_reaction": {"r²SCAN+rVV10": [-26.7, -21.5, -18.0, -15.5], "rev-vdW-DF2": [-22.5, -18.1, -15.2, -13.0], "optB88-vdW": [-21.9, -17.7, -14.8, -12.7], "spread": [4.8, 3.8, 3.2, 2.8]}}]}, "notes_on_the_results": {"doubts": ["In CH₃O₃S* → CH₃O₂S* + O* nothing was followed to the gas. Its products lie where the path ended, which may be far above their lowest places. So the molecule may decompose nearly as fast as it crosses that top.", "In 2 CH₃SO₃* → C₂H₆SO₃* + SO₃* nothing was followed to the gas. Its products lie where the path ended, which may be far above their lowest places. So the molecule may decompose nearly as fast as it crosses that top."]}, "run_times": ["r²SCAN+rVV10 relaxation, with the learned potential PET-MAD choosing the steps (240 atoms): 360 s on 16 vCPUs (AMD EPYC).", "r²SCAN+rVV10 single point, with a search for lower electronic states, 4 runs (240 atoms): 1,245 to 6,188 s each on 16 vCPUs (AMD EPYC, Intel Xeon).", "search for the step's paths with the learned potential PET-MAD and D3(BJ), 2 runs (240 atoms): 2,881 to 5,385 s each on 32 vCPUs (AMD EPYC, Intel Xeon).", "r²SCAN+rVV10 search for saddles and their ends in the DFT code, with the learned potential PET-MAD choosing the steps, 2 runs (240 atoms): 2,877 to 5,501 s each on 16 vCPUs (AMD EPYC, Intel Xeon).", "a run of the DFT code that needed more memory, 4 runs (240 atoms): 939 to 4,701 s each on 16 vCPUs (AMD EPYC, Intel Xeon).", "r²SCAN+rVV10 single point, with a search for lower electronic states, 6 runs (240 atoms): 522 to 2,292 s each on 32 vCPUs (AMD EPYC, Intel Xeon).", "r²SCAN+rVV10 search for saddles and their ends in the DFT code, with the learned potential PET-MAD choosing the steps (240 atoms): 10,215 s on 32 vCPUs (Intel Xeon).", "rev-vdW-DF2 single point, with a search for lower electronic states (240 atoms): 1,713 s on 16 vCPUs (Intel Xeon).", "optB88-vdW single point, with a search for lower electronic states (240 atoms): 626 s on 16 vCPUs (AMD EPYC).", "RPBE single point, with a search for lower electronic states (240 atoms): 934 s on 16 vCPUs (Intel Xeon).", "rev-vdW-DF2 single points on 2 structures in the DFT code, with a search for lower electronic states (240 atoms): 1,094 s on 32 vCPUs (Intel Xeon).", "optB88-vdW single points on 2 structures in the DFT code, with a search for lower electronic states (240 atoms): 1,615 s on 32 vCPUs (AMD EPYC).", "RPBE single points on 2 structures in the DFT code, with a search for lower electronic states, 2 runs (240 atoms): 550 to 674 s each on 32 vCPUs (AMD EPYC).", "rev-vdW-DF2 single points on 2 structures in the DFT code, with a search for lower electronic states (240 atoms): 703 s on 16 vCPUs (AMD EPYC).", "optB88-vdW single points on 2 structures in the DFT code, with a search for lower electronic states (240 atoms): 4,547 s on 16 vCPUs (Intel Xeon).", "r²SCAN+rVV10 force constants by finite differences in the DFT code (240 atoms): 3,237 s on 32 vCPUs (AMD EPYC).", "r²SCAN+rVV10 force constants by finite differences in the DFT code (240 atoms): 2,146 s on 16 vCPUs (AMD EPYC)."]}